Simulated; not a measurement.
{"series": "Se on Ge's site in different crystals", "what_changes": "the host, in order of its band gap", "about": "These values are gathered from the members' own records, and the series may have further members that aren't given here. A pair of members is compared in the methods that have both. The methods disagree on it if two put it in opposite orders, each by more than any stated margin, and it's otherwise too close to tell if one is within that margin. Signs are counted likewise. A percentage is null where the mean size is within the margin. Agreement between methods doesn't show that they're right.", "quantities": [{"quantity": "the donor level, at which it stops being positive, in eV below the conduction-band bottom", "methods_and_checks": ["Each member is one guest atom in a supercell at one k-point, corrected for the cell's size, and usually by a larger cell in r²SCAN, which in narrow gaps has four. With VASP its structures were searched for in PBEsol and relaxed in r²SCAN, with rVV10 where that is named. The hybrids HSE06 and DD-RSH-CAM, in our DFT code, start mainly from those and from each other's, and r²SCAN's levels are set against HSE06's band edges, so the three aren't independent. Spin–orbit coupling is left out. Where an element has several sites, members may be on different ones. A value that isn't settled is left out, and the members' own records have further doubts. On 104 measured levels r²SCAN was 14% of the gap off on average, which passed our mark. It missed on 3d metals on a site and in Ge. On 105 measured levels HSE06 was 13% of the gap off on average, which passed our mark. It missed on 3d metals on a site, on interstitials and in Ge. On 98 measured levels DD-RSH-CAM was 16% of the gap off on average, which passed our mark. It missed on 3d metals on a site, on interstitials, in Ge, on single acceptors, on interstitial hydrogen and on 3d metals. The tests of the method as it's run here weren't blind: the calculation, and our rules for which values count, were refined after results on those cases had been seen, though nothing was fitted to them. In earlier blind tests against measurement, all three passed our mark on hydrogen and missed it on single donors, and r²SCAN passed it on 3d metals and missed it on single acceptors. A level in the gap is never negative, so the tally of signs says nothing here."], "members": [{"member": "Ge (Fd-3m)", "r²SCAN": 0.24, "HSE06": 0.17, "DD-RSH-CAM": 0.21}, {"member": "GeSi3 (P-4m2)", "note": "A spread carrier makes it less sure in HSE06 and DD-RSH-CAM.", "r²SCAN": 0.21, "HSE06": 0.29, "DD-RSH-CAM": 0.32}, {"member": "GeSi (F-43m)", "r²SCAN": 0.33, "HSE06": 0.31, "DD-RSH-CAM": 0.32}], "agreement": {"margin": 0.05, "all methods": {"on_each_member's_sign": {"agree": 3, "disagree": 0}, "on_each_pair's_order": {"agree": 1, "disagree": 0, "too_close_to_tell": 2}}, "HSE06 against r²SCAN": {"on_each_member's_sign": {"agree": 3, "disagree": 0}, "on_each_pair's_order": {"agree": 1, "disagree": 0, "too_close_to_tell": 2}, "mean_difference": -0.00333, "mean_absolute_difference_as_percent_of_the_mean_size": 21.8, "mean_absolute_difference_in_changes_between_members_as_percent_of_their_mean_size": 125.0}, "DD-RSH-CAM against r²SCAN": {"on_each_member's_sign": {"agree": 3, "disagree": 0}, "on_each_pair's_order": {"agree": 1, "disagree": 0, "too_close_to_tell": 2}, "mean_difference": 0.0233, "mean_absolute_difference_as_percent_of_the_mean_size": 19.2, "mean_absolute_difference_in_changes_between_members_as_percent_of_their_mean_size": 116.7}}}, {"quantity": "formation energy from the elements at 0 K, with the Fermi level in mid-gap, in eV", "methods_and_checks": ["The guest comes from its element at 0 K, and any atom that it replaces returns to its own, so no compound limits their chemical potentials. The Fermi level is in the middle of HSE06's gap, and each method has its own lowest charge there. The elements have r²SCAN's structures and magnetic orders in each method, but for weak moments and moves worth under 0.05 eV, and any change that r²SCAN found in a larger supercell is added in each. Unless it's noted otherwise, the r²SCAN and rev-vdW-DF2 values are VASP's, shifted by our DFT code's difference from it on single points in r²SCAN. The HSE06 value comes from the same code and supercells as its levels, with no dispersion forces. The rev-vdW-DF2 value comes from single points in VASP on r²SCAN's structures and spins, at each charge within 0.5 eV of the lowest in r²SCAN. HSE06's and rev-vdW-DF2's formation energies haven't been checked against measurements."], "members": [{"member": "Ge (Fd-3m)", "r²SCAN": 1.43, "HSE06": 1.46, "rev-vdW-DF2": 1.26}, {"member": "GeSi3 (P-4m2)", "r²SCAN": 1.25, "HSE06": 1.29, "rev-vdW-DF2": 1.11}, {"member": "GeSi (F-43m)", "r²SCAN": 1.59, "HSE06": 1.65, "rev-vdW-DF2": 1.48}], "agreement": {"margin": 0.1, "all methods": {"on_each_member's_sign": {"agree": 3, "disagree": 0}, "on_each_pair's_order": {"agree": 3, "disagree": 0}}, "HSE06 against r²SCAN": {"on_each_member's_sign": {"agree": 3, "disagree": 0}, "on_each_pair's_order": {"agree": 3, "disagree": 0}, "mean_difference": 0.0433, "mean_absolute_difference_as_percent_of_the_mean_size": 3.0, "mean_absolute_difference_in_changes_between_members_as_percent_of_their_mean_size": 8.8}, "rev-vdW-DF2 against r²SCAN": {"on_each_member's_sign": {"agree": 3, "disagree": 0}, "on_each_pair's_order": {"agree": 3, "disagree": 0}, "mean_difference": -0.14, "mean_absolute_difference_as_percent_of_the_mean_size": 9.8, "mean_absolute_difference_in_changes_between_members_as_percent_of_their_mean_size": 17.6}}}]}